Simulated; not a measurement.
{"step": "Co(tmeda)Cl* → Co(tmeda)* + Cl*", "abbreviations": {"tmeda": "tetramethylethylenediamine, C6H16N2"}, "face": "CoSi₂(110)", "about": "Part of a network of reactions for the thermal atomic layer deposition of CoSi2 on itself. The slab was cut from the crystal at rev-vdW-DF2's lattice (a = 5.349 Å), and is 7.6 Å thick, with its lowest 60% of atoms held and Co and Si outermost. In rev-vdW-DF2 its surface energy is 16% above that of the lowest face that was tried, (111), at chemical potentials midway between those of the film's equilibria with its two neighbouring solids. In rev-vdW-DF2's tests of this slab with Cl, CO and an adatom, a finer k-mesh than the energies' moved an energy of adsorption by up to 0.03 eV (1.8%), a wider cell (where the site was the same) by 0.02 eV (1.3%), and more held layers by 0.03 eV (1.8%), where the percentages are of those energies' mean size.", "method": "Plane-wave PAW DFT in our DFT code. rev-vdW-DF2 made the structures and vibrations, from starts that learned potentials proposed, and r²SCAN+rVV10, optB88-vdW and RPBE are single points on those structures. optB88-vdW is close kin to rev-vdW-DF2, so their agreement shows little, and RPBE has no dispersion, so it binds large fragments too weakly. A star marks what is adsorbed. Each fragment is alone in its cell on a clean face, where a film that grows is crowded and rough. Energies are electronic, with no zero-point energy unless they say so. The slab is Co40Si80, with its lowest 72 atoms held, in a cell of 1.62 nm² by 25 Å, with a dipole correction. Its k-mesh is 2×2 shifted for structures and 2×2 shifted for energies, which are extrapolated from a Gaussian smearing of 0.2 eV. Each energy had a search for lower electronic states. rev-vdW-DF2's also tested for a magnet, and the other methods have spin only where it found one. Wavenumbers are with the slab held still, so by the reduced mass the stretch of a bond to one of its atoms is too low, by up to about half where that atom is much the lighter. Reactants and products are each at their lowest found, and apart, from runs that aren't among those timed here. Atoms count as bonded within 1.22 times the sum of their covalent radii plus 0.1 Å, and hollows of different stacking aren't told apart.", "search": "The learned potential PET-MAD began 18 scans and 40 guesses with the bonds half made, and refined the lowest, which it also tried at 24 other places. Another learned potential climbed from 32 copies of the lowest tops. DFT tried 4 of the lowest paths, and a lower one may exist. Moves between sites and conformers are taken to be faster than the step. One calculator jumped between all these structures, which is the likely cause of any warning on its trajectory's energy.", "known_errors": ["Against 15 barriers of small molecules on Ru, Rh, Ir and NiAl, derived from measurements (three are those of functionals that match molecular beams, one of them RPBE), the mean absolute error was 0.41 eV (46% of the mean size) in rev-vdW-DF2, 0.50 (55%) in r²SCAN+rVV10, 0.35 (39%) in optB88-vdW and 0.16 (18%) in RPBE. On average rev-vdW-DF2 put the 7 from the gas 0.56 eV (77%) too low, the 5 splittings on the surface 0.29 eV (31%) too low and the 3 recombinations 0.28 eV (22%) too high. In rev-vdW-DF2, 29 differences between them of over 0.2 eV (0.87 on average) were 58% off, and 86% had the right sign. So rev-vdW-DF2 missed our pass mark (0.2 eV and 25%, with differences under 50% off and 85% right in sign). RPBE met it. Trends between faces are barely tested. No measured case had a halogen, a precursor or a large ligand, or was on Mo or a silicide.", "In all 26 whole reactions that were checked against tabulated enthalpies (of metal halides, carbonyls and RuO₄), all four methods put the way from the gaseous precursor to the film too far uphill, by a mean 1.6 to 1.9 eV a molecule (47% to 57% of the mean size). Their spread doesn't show this error, and how it's shared among the steps is unknown.", "A random 162 steps were searched again on PET-MAD alone, about three times as hard and from another seed. In rev-vdW-DF2 its top was over 0.1 eV lower (about 14% of a typical barrier) in 24, and that much higher in 11. Only 10 of the lower ones were converged saddles that lead to the products, and those were at most 0.5 eV lower.", "As a test of the program alone, VASP made r²SCAN+rVV10 single points on the same structures for 1099 steps of smaller fragments without spin. Its barriers differed from our DFT code's by a mean 0.004 eV (0.6% of their mean size), and by at most 0.03."], "outcome": "On the lowest proposed path DFT couldn't converge this step's saddle, so the barrier is only an estimate, which may be too high or too low. The top is no stationary point: DFT relaxed it with its reacting coordinates held where PET-MAD's path was highest, and with springs on any other bond within the adsorbate that was about to part. ", "reaction_energy_eV": {"rev-vdW-DF2": -0.63, "r²SCAN+rVV10": -0.7, "optB88-vdW": -0.45, "RPBE": -0.44, "range": "0.26 eV, 47% of their mean size (0.25 eV without RPBE)", "signs": "agree"}, "in_rev-vdW-DF2": {"apart": {"Co(tmeda)Cl*": "Co to 2 Co and 2 Si; Cl to 1 Co", "Co(tmeda)*": "Co to 4 Co and 6 Si", "Cl*": "Cl to 1 Co and 1 Si"}, "at_the_top": {"bonds_to_the_slab_Å": {"Co1–Si(s)": [2.23, 2.25], "Co1–Co(s)": [2.47, 2.52], "Cl26–Si(s)": [2.34], "Cl26–Co(s)": [2.37]}, "own_bonds_Å": {"Co1–N6": 2.07, "C2–N6": 1.49, "N6–C7": 1.48, "N6–C11": 1.48, "C11–C14": 1.51, "Co1–N17": 2.1, "C14–N17": 1.49, "N17–C18": 1.49, "N17–C22": 1.48}, "bader_charge_e": -0.25, "bader_charges_e": {"Co1": 0.22, "C2": 0.27, "N6": -0.94, "C7": 0.29, "C11": 0.3, "C14": 0.3, "N17": -0.94, "C18": 0.28, "C22": 0.29, "Cl26": -0.63}, "work_function_eV": {"clean": 5.1, "with_it": 3.63}, "d_band_centre_of_the_bonded_atoms_when_clean_eV": -1.15, "moment_of_the_cell_μB": 0.68, "largest_move_of_a_slab_atom_Å": 0.18}}, "notes": ["Whatever has over nine atoms other than H is in a wider cell than the rest. Each energy is taken against its own cell's clean slab.", "In r²SCAN+rVV10 the top lies below the reactants or the products, so the barrier is only the rise to the higher of those."], "run_times": ["a search for a fragment's poses with the learned potential PET-MAD (146 atoms): 2,359 s on 16 vCPUs (Intel Xeon).", "a search for a step's saddles with the learned potential PET-MAD (146 atoms): 2,027 s on 16 vCPUs (Intel Xeon).", "rev-vdW-DF2 search for a saddle and its ends in our DFT code, with the learned potential PET-MAD choosing the steps (146 atoms): 9,644 s on 16 vCPUs (Intel Xeon).", "rev-vdW-DF2 relaxation of a slab in our DFT code (120 atoms): 55 s on 16 vCPUs (AMD EPYC).", "rev-vdW-DF2 single point on a slab in our DFT code, with a search for lower electronic states, 3 runs (120 to 146 atoms): 35 to 497 s each on 16 vCPUs (AMD EPYC).", "r²SCAN+rVV10 single point on a slab in our DFT code, with a search for lower electronic states, 2 runs (120 to 146 atoms): 339 to 649 s each on 16 vCPUs (AMD EPYC, Intel Xeon).", "optB88-vdW single point on a slab in our DFT code, with a search for lower electronic states, 2 runs (120 to 146 atoms): 44 to 594 s each on 16 vCPUs (AMD EPYC, Intel Xeon).", "RPBE single point on a slab in our DFT code, with a search for lower electronic states, 2 runs (120 to 146 atoms): 92 to 375 s each on 16 vCPUs (AMD EPYC, Intel Xeon).", "searches for saddles and their ends with a learned potential, and not DFT (146 atoms): 25 s on one shared H100.", "rev-vdW-DF2 force constants of an adsorbate by finite differences in our DFT code, 5 runs (146 atoms): 1,129 to 1,889 s each on 16 vCPUs (AMD EPYC, Intel Xeon)."]}